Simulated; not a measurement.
{"formula": "Hg2SeS", "space_group": "P-4m2", "property": "band gap", "method": {"name": "HSE06, without phonons or spin–orbit coupling, but for the values that name the coupling", "program": "dft", "known_error": "In our tests HSE06 closed several narrow gaps, of up to 0.3 eV, and an optical one of 0.75 eV. A zero can also be false where the real crystal has a lower symmetry."}, "notes": ["The calculation keeps the crystal's symmetry, so it could miss a gap that needs orbitals or charges to order, or atoms to pair."], "caution": "The crystal's structure or ground state is in some doubt; see the notes after the results.", "values": {"band_gap_eV": 0.0, "band_gap_with_spin_orbit_eV": 0.0}, "structure": {"cell": {"a": 4.255, "c": 6.024}, "sites": [["Hg", "2g", 0, 0.5, 0.2624], ["Se", "1a", 0, 0, 0], ["S", "1c", 0.5, 0.5, 0.5]], "relaxed_in": "r²SCAN+rVV10", "starting_structure": "a calculated one from the Materials Project"}, "ground_state": {"method": "r²SCAN+rVV10", "program": "dft", "energy_above_hull_meV_per_atom": 38, "band_gap_eV": 0.0, "band_gap_with_spin_orbit_eV": 0.0, "magnetic_order": "none"}, "notes_on_the_results": {"notes": ["The bands touch, cross or nearly do, so any gap is under 0.05 eV.", "The band edges aren't followed once the gap has closed, so how far the bands overlap or have crossed is unknown.", "When HSE06 is made self-consistent with spin–orbit coupling, any gap is still under 0.05 eV.", "The remaining notes are on the crystal's structure and ground state.", "The ground state's bands, in r²SCAN+rVV10, touch or overlap only slightly, and that functional can close a real gap."]}, "run_times": {"this_property": ["HSE06 single point (4 atoms, 245 k-points): 22 s on 16 vCPUs (AMD EPYC).", "HSE06+SOC single point (4 atoms, 245 k-points): 3.0 min on 16 vCPUs (AMD EPYC).", "Together these used 53 vCPU-minutes."]}}